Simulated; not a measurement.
{"formula": "BaF3", "space_group": "Pmmn", "property": "phonon spectrum", "method": {"name": "harmonic phonons by finite displacements in r²SCAN", "program": "The DFT code for the forces and phonopy 4.13 for the dynamical matrices, with our own scripts for the force constants, their interpolation and the sums", "known_error": "In our tests of r²SCAN on magnetic insulators, mostly with a U, the highest optical frequency at Γ, without any longitudinal shift, was typically 1% from the measured one and at worst 35% (17 crystals), and the entropy, which lacks the spins' part, up to 22% too low (4). Those tests had phonopy's usual interpolation, and not this one, which hasn't been tested against measurement. It's least sure for the softest sound waves, which it can make too stiff or too soft, and so for the displacements, above all in layers, chains or molecules."}, "notes": ["The force constants are from frozen waves at 8 distinct wavevectors, on a superlattice that is at least 8 Å across.", "Its magnetic state has less symmetry than its space group, as has any distortion that comes with it, which can split modes, and where it makes two kinds of one named point, the softer is listed.", "The LO–TO splitting is from Born charges and ε∞ found by perturbation theory with PBEsol, on the crystal as relaxed in PBEsol, so the longitudinal modes and the highest frequency are less sure than the rest.", "The optical frequencies at Γ are without the shift of the longitudinal modes.", "On a superlattice under 10 Å across the displacements may be off by 5% or more, since it has few of the long waves on which they rest.", "The sums over the modes are given whether or not the crystal survives to each temperature, and leave out anharmonicity, thermal expansion and the spins' part.", "An instability between the calculated wavevectors could be missed, as could a weak one to a uniform strain.", "The Debye temperature is that of a Debye spectrum with the same mean frequency, and can lie far from the usual one, which rests on the sound waves.", "Wavevectors q are in the reciprocal axes of the conventional cell.", "The remaining notes are on the crystal's structure and ground state.", "Where the moments lie on non-metals, the gap in r²SCAN can be far narrower than a hybrid functional's.", "r²SCAN can choose the wrong magnetic order, or give one to a crystal that really has none."], "values": {"has_imaginary_modes": false, "highest_frequency_cm-1": 452, "optical_frequencies_at_gamma_cm-1": [44, 55, 91, 98, 137, 143, 156, 164, 169, 170, 173, 174, 197, 216, 219, 223, 235, 266, 272, 446, 451], "highest_longitudinal_frequency_at_gamma_cm-1": 452, "frequencies_at_zone_boundary_cm-1": {"q = (0, 0, 1/2)": [27, 32, 58, 63, 74, 86, 90, 93, 159, 164, 166, 168, 180, 185, 198, 199, 219, 223, 235, 237, 264, 313, 446, 452], "q = (1/2, 0, 1/2)": [37, 37, 67, 67, 73, 73, 131, 131, 142, 142, 164, 164, 190, 190, 204, 204, 230, 230, 250, 250, 253, 253, 448, 448], "q = (1/2, 0, 0)": [43, 43, 67, 67, 90, 90, 122, 122, 140, 140, 160, 160, 187, 187, 206, 206, 219, 219, 251, 251, 262, 262, 448, 448], "q = (0, 1/2, 1/2)": [48, 48, 61, 61, 74, 74, 145, 145, 158, 158, 160, 160, 170, 170, 184, 184, 221, 221, 224, 224, 288, 288, 418, 418], "q = (1/2, 1/2, 0)": [56, 56, 86, 87, 95, 95, 128, 128, 140, 140, 161, 161, 173, 173, 190, 190, 213, 214, 222, 223, 293, 293, 418, 419], "q = (0, 1/2, 0)": [58, 58, 76, 76, 81, 81, 131, 131, 154, 154, 166, 166, 177, 177, 177, 177, 222, 222, 222, 222, 289, 289, 418, 418], "q = (1/2, 1/2, 1/2)": [61, 62, 81, 81, 93, 94, 122, 122, 146, 146, 159, 159, 171, 172, 204, 204, 206, 206, 214, 214, 295, 296, 419, 419]}, "dispersion_cm-1": {"(ζ, 0, 0)": {"ζ = 0": [0, 0, 0, 44, 55, 91, 98, 137, 143, 159, 163, 170, 173, 174, 197, 216, 219, 223, 235, 266, 272, 285, 446, 451], "ζ = 1/8*": [15, 24, 44, 45, 55, 94, 98, 133, 143, 154, 162, 169, 176, 179, 198, 217, 218, 221, 237, 265, 270, 283, 446, 451], "ζ = 1/4*": [27, 48, 49, 54, 83, 85, 111, 124, 144, 145, 160, 166, 180, 188, 198, 216, 217, 217, 240, 262, 265, 277, 447, 450], "ζ = 3/8*": [35, 49, 57, 69, 75, 109, 111, 119, 138, 145, 159, 163, 183, 193, 197, 212, 218, 219, 245, 257, 261, 269, 447, 449], "ζ = 1/2": [43, 43, 67, 67, 90, 90, 122, 122, 140, 140, 160, 160, 187, 187, 206, 206, 219, 219, 251, 251, 262, 262, 448, 448]}, "(0, ζ, 0)": {"ζ = 0": [0, 0, 0, 53, 55, 91, 98, 137, 143, 156, 163, 169, 173, 174, 178, 197, 216, 219, 223, 255, 266, 272, 446, 451], "ζ = 1/8*": [14, 18, 38, 60, 64, 85, 107, 127, 143, 159, 164, 166, 169, 176, 181, 193, 213, 220, 222, 255, 263, 273, 442, 447], "ζ = 1/4*": [30, 40, 59, 72, 75, 84, 112, 126, 145, 160, 165, 165, 169, 178, 179, 186, 214, 220, 222, 235, 276, 279, 432, 436], "ζ = 3/8*": [46, 62, 64, 69, 80, 91, 117, 135, 149, 157, 165, 168, 172, 175, 179, 181, 219, 220, 222, 225, 285, 285, 422, 424], "ζ = 1/2": [58, 58, 76, 76, 81, 81, 131, 131, 154, 154, 166, 166, 177, 177, 177, 177, 222, 222, 222, 222, 289, 289, 418, 418]}, "(0, 0, ζ)": {"ζ = 0": [0, 0, 0, 44, 55, 91, 98, 137, 156, 163, 169, 170, 173, 174, 197, 216, 219, 221, 223, 235, 266, 313, 446, 452], "ζ = 1/8*": [11, 17, 24, 42, 58, 89, 97, 133, 157, 163, 169, 169, 174, 175, 197, 212, 219, 223, 225, 235, 266, 313, 446, 452], "ζ = 1/4*": [19, 33, 38, 47, 64, 83, 95, 123, 157, 163, 167, 169, 177, 177, 197, 207, 219, 223, 231, 235, 265, 313, 446, 452], "ζ = 3/8*": [25, 34, 47, 69, 70, 73, 92, 108, 158, 164, 166, 168, 179, 182, 198, 202, 219, 223, 235, 236, 264, 313, 446, 452], "ζ = 1/2": [27, 32, 58, 63, 74, 86, 90, 93, 159, 164, 166, 168, 180, 185, 198, 199, 219, 223, 235, 237, 264, 313, 446, 452]}}, "density_of_states": {"bin_width_cm-1": 25, "percent_of_modes": [0, 4, 12, 9, 5, 9, 16, 11, 14, 3, 3, 6, 0, 0, 0, 0, 2, 6, 0]}, "mean_frequency_cm-1": 180, "mean_frequency_by_element_cm-1": {"Ba": 102, "F": 206}, "debye_temperature_of_the_mean_frequency_K": 345, "widest_gap_cm-1": 105, "branch_groups": [{"branches": 22, "range_cm-1": [0, 313], "kinetic_energy_percent": {"F": 73, "Ba": 27}}, {"branches": 2, "range_cm-1": [418, 452], "kinetic_energy_percent": {"F": 100}}], "zero_point_energy_meV_per_atom": 33.5, "vibrational_free_energy_meV_per_atom": {"50 K": 33, "100 K": 29, "200 K": 9, "298 K": -21, "600 K": -155, "1000 K": -392}, "vibrational_entropy_J_per_K_mol_atoms": {"50 K": 4.1, "100 K": 11.9, "200 K": 24.7, "298 K": 33.6, "600 K": 50.4, "1000 K": 62.9}, "isochoric_heat_capacity_J_per_K_mol_atoms": {"50 K": 7.3, "100 K": 15.2, "200 K": 21.3, "298 K": 23.1, "600 K": 24.4, "1000 K": 24.8}, "isochoric_specific_heat_at_298_K_J_per_g_K": 0.475, "mean_on_site_force_constant_N_per_m": {"Ba": 102, "F": 59}, "rms_displacement_along_one_axis_at_298_K_Å": {"Ba": 0.101, "F": 0.166}, "rms_displacement_along_one_axis_at_0_K_Å": {"Ba": 0.039, "F": 0.077}, "rms_displacement_by_axis_at_298_K_Å": {"Ba": {"a": 0.097, "b": 0.099, "c": 0.105}, "F": {"a": 0.131, "b": 0.195, "c": 0.166}}}, "structure": {"origin_choice": 2, "cell": {"a": 4.476, "b": 4.6, "c": 6.48}, "sites": [["Ba", "2a", 0.25, 0.25, 0.219], ["F", "2b", 0.25, 0.75, 0.0276], ["F", "4e", 0.25, 0.0398, 0.6299]], "relaxed_in": "r²SCAN", "starting_structure": "a calculated one from the Alexandria database"}, "ground_state": {"method": "r²SCAN", "program": "dft", "energy_above_hull_meV_per_atom": 13, "magnetic_order": "antiferromagnetic"}, "notes_on_the_results": {"notes": ["For the interpolation, each force constant, apart from the dipoles' part, which is summed by Ewald's method, is shared among its pair's periodic images, with weights that fall as the seventh power of their distance, and the shares are then adjusted to meet Born and Huang's conditions of rotational invariance and zero stress. That leaves the modes at the superlattice's own wavevectors as they were calculated.", "The zone's boundary is listed only where a wave doubles the cell. The softest mode there has 59% of its kinetic energy on Ba and 41% on F, and moves the atoms mostly along b. F moves furthest.", "The forces are those of its calculated antiferromagnetic order at 0 K.", "The dispersion's lines are in the reciprocal axes of the conventional cell, and run from Γ up to the wave that doubles the primitive cell. A point with * is interpolated, which is least sure for the lowest branches, and can make a real mode imaginary, or an imaginary one real. At ζ = 0 the longitudinal modes have their shift for that direction. On a superlattice under 10 Å across, a low mode with * can be off by half or more, as one was in our test of HfVGe. The moments make some equivalent directions unlike. Each line is only one of those, and its indices don't say which."]}, "run_times": {"this_property": ["r²SCAN single point, 58 runs (spin-polarised): from 7 s (16 atoms, 96 k-points) to 25 s (32 atoms, 48 k-points) on 16 vCPUs (AMD EPYC), summing to 16 min.", "PBEsol single point (16 atoms, 36 k-points, spin-polarised): 10 s on 4 vCPUs (AMD EPYC).", "PBEsol single point (16 atoms, 150 k-points, spin-polarised): 8 s on 16 vCPUs (AMD EPYC).", "PBEsol relaxation, 2 runs (16 atoms, spin-polarised): 10 s (90 k-points, 2 steps) and 11 s (36 k-points, 7 steps) on 16 vCPUs (AMD EPYC).", "PBEsol single point with band energies, 2 runs (16 atoms, 150 k-points, spin-polarised): 11 s (bands at 36 k-points) and 19 s (bands at 135 k-points) on 16 vCPUs (AMD EPYC).", "PBEsol DFPT permittivity and Born charges with their ground state (16 atoms, 90 k-points, 256-point k-mesh for the density and further k-points of its own for the field's response, spin-polarised): 2.7 min on 16 vCPUs (AMD EPYC).", "phonopy, phonon spectrum and thermal properties from given force constants (8 atoms): 2 s on 4 vCPUs (AMD EPYC).", "phonopy, phonon spectrum and thermal properties from given force constants (8 atoms): 29 s on 1 vCPU (Intel Xeon).", "phonopy, phonon density of states from given force constants (8 atoms): 10 s on 1 vCPU (Intel Xeon).", "phonopy, phonon dispersion from given force constants (8 atoms): 1 s on 1 vCPU (Intel Xeon).", "Together these used 5.3 vCPU-hours."]}}